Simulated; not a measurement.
{"formula": "LaOs4P12", "space_group": "Im-3", "property": "orbital make-up of the electronic states", "method": {"name": "r²SCAN, with Löwdin's projections of the states", "program": "our DFT code", "known_error": "In our tests on 61 crystals, our DFT code and VASP agreed within 0.05 eV on a centre and 1 point on a share nine times in ten, but another choice of orbitals often changes a share by 10 to 60% of itself, and typically moves a centre by 0.1 eV, or by 0.3 for an early metal's d and 0.7 for a metal's p."}, "notes": ["Our DFT code projects the states on free atoms' orbitals, made orthogonal by Löwdin's method, and our own script averages over energy, so counts and shares are approximate.", "A shell's centre is the mean energy of the middle 80% of its filled states, over all its element's atoms, and its marks are the means around their 10% and 90% points. Its count includes its share of the bonds, so a formally empty shell has one too.", "Energies are from the Fermi level, and states are counted down to −12 eV, or −17 for La 5d and P 3p. A shell may have gaps between its marks, so its centre is a mean and needn't be a level. Weight in a distant band can pull a mark far out, and the centre too.", "Densities of states are of both spins, and are converged to about 5%, except beside narrow peaks and in dips. Those at the Fermi level are averaged over about 0.1 eV, so beside a steep edge they take in its tail.", "The rest of the states lies in shells that aren't named, such as most elements' outer s, or in no orbital, as between the atoms. Most metals' empty p shells aren't projected on, so their neighbours' counts and shares take in part of that weight.", "The d shell of La is wide enough to take in part of the neighbours' states, so its weight in the filled states and at the Fermi level can be too high.", "The f shell of La is empty in the free atom, so its count is mixed in from other states, and its weight in the filled states and at the Fermi level depends much on the projection.", "These states are calculated without spin–orbit coupling, which would split Os 5d."], "structure": {"cell": {"a": 8.111}, "sites": [["La", "2a", 0, 0, 0], ["Os", "8c", 0.25, 0.25, 0.25], ["P", "24g", 0, 0.1437, 0.3574]], "relaxed_in": "r²SCAN", "starting_structure": "a calculated one from the Materials Project"}, "values": {"filled_shells": {"La 5d": {"electrons_per_atom": 2.1, "centre_eV": -4.09, "lower_mark_eV": null, "upper_mark_eV": -0.7}, "La 4f": {"electrons_per_atom": 0.3, "centre_eV": -1.71, "lower_mark_eV": -5.8, "upper_mark_eV": -0.2}, "Os 5d": {"electrons_per_atom": 7.2, "centre_eV": -2.36, "lower_mark_eV": -6.1, "upper_mark_eV": -0.5}, "P 3p": {"electrons_per_atom": 3.4, "centre_eV": -3.86, "lower_mark_eV": -8.7, "upper_mark_eV": -0.8}}, "states_at_the_fermi_level_per_eV_per_atom": 0.3, "mean_states_per_eV_per_atom_in_ranges_from_the_fermi_level": {"−1.5 to 0 eV": 0.85, "−0.3 to 0 eV": 0.49, "0 to 0.3 eV": 0.15, "0 to 1.5 eV": 0.039}, "shares_at_the_fermi_level_percent": {"P 3p": 57, "Os 5d": 28, "La 4f": 3, "La 5d": 2, "the rest": 9}, "states_at_the_fermi_level_per_eV_per_atom_of_its_element": {"La 5d": 0.098, "La 4f": 0.17, "Os 5d": 0.35, "P 3p": 0.24}}, "ground_state": {"method": "r²SCAN", "program": "our DFT code", "energy_above_hull_meV_per_atom": 0, "magnetic_order": "none"}, "notes_on_the_results": {"notes": ["Part of La 5d lies far down, among the s bands, which pull its lower mark down to −10.9 eV, so that isn't given as a value.", "Within 1.5 eV of the Fermi level the density of states, per eV and atom and averaged over about 0.1 eV, is highest (1.14) at −0.40 eV. It stays above half of that from −2.68 to −0.23 eV, which reaches beyond those 1.5 eV. Unaveraged, it is under 0.002, as in a gap or a very light band, from about +1.18 to +1.53 eV.", "The remaining notes are on the crystal's structure and ground state.", "The ground state's Fermi level lies about 1.2 eV below a gap of about 0.3 eV, with 1 hole between them for every 17 atoms."]}, "run_times": {"this_property": ["Our DFT code, r²SCAN single point with density of states (17 atoms, 6×6×6 k-mesh, 12×12×12 k-mesh for the density of states): 16 s on 16 vCPUs (AMD EPYC)."]}}